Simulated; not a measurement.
{"formula": "MnRhS4", "space_group": "P2_1/c", "property": "electric field gradients and quadrupole couplings", "method": {"name": "r²SCAN", "program": "dft", "known_error": "In our tests on 74 crystals, 83 quadrupole couplings of various elements lay typically 10% from the measured ones, and within 25% four times in five, though small ones can be far off."}, "notes": ["The gradients are for atoms at rest. Vzz is the tensor's principal value of largest size. A coupling is the size of eQVzz/h, for the isotope's tabulated quadrupole moment Q (Stone, IAEA, INDC(NDS)-0833, 2021). A site's number counts its element's sites in the structure's order."], "caution": "Some of these results are doubtful; see the notes after them.", "structure": {"cell": {"a": 5.543, "b": 5.543, "c": 5.549, "beta": 90.56}, "sites": [["Mn", "2a", 0, 0, 0], ["Rh", "2d", 0.5, 0, 0.5], ["S", "4e", 0.102, 0.1214, 0.6233], ["S", "4e", 0.3728, 0.6073, 0.6057]], "relaxed_in": "r²SCAN", "starting_structure": "a calculated one from the Alexandria database"}, "values": {"sites": {"Mn": {"Vzz_1e21_V_per_m2": -3.37, "asymmetry": 0.53, "Vzz_axis": "at 70° to its shortest bond (to S)", "isotope": "55Mn", "quadrupole_coupling_size_MHz": 26.9, "highest_NQR_line_MHz": 7.67}, "Rh": {"Vzz_1e21_V_per_m2": -4.71, "asymmetry": 0.26}, "S1": {"Vzz_1e21_V_per_m2": 14.3, "asymmetry": 0.47, "isotope": "33S", "quadrupole_coupling_size_MHz": 24.1, "highest_NQR_line_MHz": 12.5}, "S2": {"Vzz_1e21_V_per_m2": 14.6, "asymmetry": 0.41, "isotope": "33S", "quadrupole_coupling_size_MHz": 24.4, "highest_NQR_line_MHz": 12.5}}}, "ground_state": {"method": "r²SCAN", "program": "dft", "energy_above_hull_meV_per_atom": 102, "magnetic_order": "none"}, "notes_on_the_results": {"notes": ["By Löwdin's projections, Mn's d orbitals hold 6.10 electrons, and dxy + dx²−y² − (dxz + dyz)/2 − dz² is −0.20, with z along the axis of Vzz. These counts move charge from anions to cations, so they compare only between sites with like neighbours, and to about 0.03 electron. A positive imbalance makes Vzz more positive, but uneven p orbitals, which aren't counted, often outweigh it.", "At Rh, S1 and S2, a coarser mesh of k-points may change the gradient by up to a quarter, or by 0.04 × 10²¹ V/m² where it is small.", "The remaining notes are on the crystal's structure and ground state.", "The ground state's bands, in r²SCAN, touch or overlap only slightly, and that functional can close a real gap."]}, "run_times": {"this_property": ["r²SCAN single point with electric field gradients, 2 runs (12 atoms): 13 s (540 k-points) and 24 s (1,024 k-points) on 16 vCPUs (AMD EPYC).", "r²SCAN single point (12 atoms, 540 k-points): 21 s on 16 vCPUs (AMD EPYC).", "Together these used 15 vCPU-minutes."]}}